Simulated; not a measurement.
{"formula": "La4SiBiN", "space_group": "Cmcm", "property": "Bader charges", "method": {"name": "r²SCAN+rVV10, with Bader's analysis of the density", "program": "our DFT code", "known_error": "In our tests on over 100 crystals, our DFT code's and VASP's mean charges of an element differed by 0.01 e in the median, and by about 0.3 e at most, in perchlorates, where our DFT code's match a calculation with all the electrons."}, "notes": ["Sites are numbered by element in the order of the structure's list, and are given only where an element's atoms differ by 0.05 e or more.", "A Bader charge is not an oxidation state: in a salt it's usually smaller, and in an alloy it also counts how the atoms share the space.", "Our own script averages the atoms' charges, and gives any maximum of the density on a bond between two like atoms of a non-metal or metalloid to those atoms.", "Electrons between the atoms, as in an electride, count as an atom's unless the density has a maximum there.", "The values leave out spin–orbit coupling.", "The remaining notes are on the crystal's structure and ground state.", "r²SCAN+rVV10 can give a metal moments that are too large, or that the real one lacks, and can choose the wrong order."], "values": {"mean_charges_e": {"La": 1.39, "Si": -2.05, "Bi": -1.76, "N": -1.77}, "charges_of_unlike_sites_e": {"La1": 1.3, "La2": 1.55, "La3": 1.36}, "mean_basin_volumes_Å3": {"La": 25.2, "Si": 41.2, "Bi": 45.6, "N": 14.9}}, "structure": {"cell": {"a": 6.81, "b": 17.468, "c": 6.803}, "sites": [["La", "4c", 0, 0.0646, 0.25], ["La", "4c", 0, 0.4158, 0.25], ["La", "8d", 0.25, 0.25, 0], ["Si", "4c", 0, 0.8852, 0.25], ["Bi", "4c", 0, 0.6081, 0.25], ["N", "4c", 0, 0.2794, 0.25]], "relaxed_in": "r²SCAN+rVV10", "starting_structure": "a calculated one from the Alexandria database"}, "ground_state": {"method": "r²SCAN+rVV10", "program": "our DFT code", "energy_above_hull_meV_per_atom": 88, "magnetic_order": "ferromagnetic"}, "run_times": {"this_property": ["Our DFT code, r²SCAN+rVV10 single point with Bader charges (14 atoms, 200 k-points, spin-polarised): 2.3 min on 16 vCPUs (Intel Xeon)."]}}